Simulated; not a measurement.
{"formula": "PdPtTeO6", "space_group": "P-31c", "property": "infrared spectrum", "method": {"name": "r²SCAN, from the harmonic vibrations at Γ and the Born charges, with those charges from Berry phases, and with the electronic permittivity in HSE06", "program": "dft", "known_error": "In our tests of r²SCAN on 200 measured infrared and Raman lines of 41 crystals, half of the frequencies were within 1.6% and nine in ten within 7%, soft ones worst, but no intensity was compared with a measurement; none of those tests was on a magnet."}, "notes": ["In our tests HSE06's electronic permittivity was 5% below the measured one in MnO, and 7 to 25% below PBEsol+U's in four oxides.", "By symmetry, the optical modes are 3A1g + 8Eg, seen in Raman spectra alone; 5A2u + 9Eu, seen in infrared spectra alone; and 4A1u + 5A2g, seen in neither.", "Only a few kinds of bond are examined in naming a mode's motion, so it may also stretch others.", "The lines are at their harmonic, transverse frequencies. Stability away from Γ wasn't calculated. Intensities are areas, averaged over directions and for a mole of the formula as it's written. A relative one has the largest as 100, and is null where symmetry forbids the line. Brackets give the direction of the field that is absorbed. Only the main shares of the kinetic energy are given.", "The values leave out spin–orbit coupling.", "The remaining notes are on the crystal's structure and ground state.", "r²SCAN can choose the wrong magnetic order, or give one to a crystal that really has none."], "caution": "The crystal's structure or ground state is in some doubt; see the notes after the results.", "structure": {"cell": {"a": 5.194, "c": 9.192}, "sites": [["Pd", "2b", 0, 0, 0], ["Pt", "2c", "1/3", "2/3", 0.25], ["Te", "2d", "2/3", "1/3", 0.25], ["O", "12i", 0.008, 0.3622, 0.6345]], "relaxed_in": "r²SCAN", "starting_structure": "a calculated one from the Alexandria database"}, "values": {"infrared_active_lines": 14, "strongest_line_cm-1": 534, "its_intensity_km_per_mol": 2526, "total_intensity_km_per_mol": 4785, "highest_polar_longitudinal_frequency_cm-1": 666, "lines": [{"frequency_cm-1": 77, "symmetry": "Eg", "relative_intensity": null, "raman_active": true, "kinetic_energy": "Pt 50%, Te 30%, O 20%"}, {"frequency_cm-1": 108, "symmetry": "A2g", "relative_intensity": null, "raman_active": false, "kinetic_energy": "Pt 66%, O 18%, Te 16%"}, {"frequency_cm-1": 135, "symmetry": "A2u (∥ c)", "relative_intensity": 5, "raman_active": false, "kinetic_energy": "Pd 59%, Pt 25%"}, {"frequency_cm-1": 141, "symmetry": "Eu (⊥ c)", "relative_intensity": 0, "raman_active": false, "kinetic_energy": "Pd 90%"}, {"frequency_cm-1": 164, "symmetry": "A1u", "relative_intensity": null, "raman_active": false, "kinetic_energy": "Pd 99%"}, {"frequency_cm-1": 167, "symmetry": "A2g", "relative_intensity": null, "raman_active": false, "kinetic_energy": "Te 68%, Pt 23%"}, {"frequency_cm-1": 174, "symmetry": "Eu (⊥ c)", "relative_intensity": 2, "raman_active": false, "kinetic_energy": "Pd 78%"}, {"frequency_cm-1": 180, "symmetry": "A2u (∥ c)", "relative_intensity": 0, "raman_active": false, "kinetic_energy": "Te 54%, Pt 23%"}, {"frequency_cm-1": 234, "symmetry": "Eu (⊥ c)", "relative_intensity": 0, "raman_active": false, "kinetic_energy": "O 82%"}, {"frequency_cm-1": 260, "symmetry": "Eg", "relative_intensity": null, "raman_active": true, "kinetic_energy": "O 70%, Te 17%"}, {"frequency_cm-1": 268, "symmetry": "A2u (∥ c)", "relative_intensity": 0, "raman_active": false, "kinetic_energy": "O 80%"}, {"frequency_cm-1": 288, "symmetry": "A2g", "relative_intensity": null, "raman_active": false, "kinetic_energy": "O 95%"}, {"frequency_cm-1": 294, "symmetry": "Eu (⊥ c)", "relative_intensity": 8, "raman_active": false, "kinetic_energy": "Te 54%, Pt 27%, O 15%"}, {"frequency_cm-1": 299, "symmetry": "Eg", "relative_intensity": null, "raman_active": true, "kinetic_energy": "Te 42%, O 36%, Pt 22%"}, {"frequency_cm-1": 332, "symmetry": "Eu (⊥ c)", "relative_intensity": 5, "raman_active": false, "kinetic_energy": "O 94%"}, {"frequency_cm-1": 340, "symmetry": "A1u", "relative_intensity": null, "raman_active": false, "kinetic_energy": "O 100%"}, {"frequency_cm-1": 355, "symmetry": "Eg", "relative_intensity": null, "raman_active": true, "kinetic_energy": "O 94%"}, {"frequency_cm-1": 363, "symmetry": "A1g", "relative_intensity": null, "raman_active": true, "kinetic_energy": "O 100%"}, {"frequency_cm-1": 524, "symmetry": "Eg", "relative_intensity": null, "raman_active": true, "kinetic_energy": "O 92%", "motion": "stretches Pt–O"}, {"frequency_cm-1": 534, "symmetry": "Eu (⊥ c)", "relative_intensity": 100, "raman_active": false, "kinetic_energy": "O 89%", "motion": "stretches Pt–O"}, {"frequency_cm-1": 541, "symmetry": "A2g", "relative_intensity": null, "raman_active": false, "kinetic_energy": "O 93%", "motion": "stretches Te–O"}, {"frequency_cm-1": 556, "symmetry": "A2u (∥ c)", "relative_intensity": 9, "raman_active": false, "kinetic_energy": "O 91%", "motion": "stretches Te–O"}, {"frequency_cm-1": 576, "symmetry": "Eg", "relative_intensity": null, "raman_active": true, "kinetic_energy": "O 97%"}, {"frequency_cm-1": 581, "symmetry": "Eu (⊥ c)", "relative_intensity": 25, "raman_active": false, "kinetic_energy": "O 96%", "motion": "stretches Te–O"}, {"frequency_cm-1": 582, "symmetry": "A1g", "relative_intensity": null, "raman_active": true, "kinetic_energy": "O 100%", "motion": "stretches Pt–O"}, {"frequency_cm-1": 590, "symmetry": "A2u (∥ c)", "relative_intensity": 32, "raman_active": false, "kinetic_energy": "O 86%", "motion": "stretches Pt–O"}, {"frequency_cm-1": 595, "symmetry": "Eg", "relative_intensity": null, "raman_active": true, "kinetic_energy": "O 97%", "motion": "stretches Te–O and Pt–O"}, {"frequency_cm-1": 597, "symmetry": "A1u", "relative_intensity": null, "raman_active": false, "kinetic_energy": "O 100%", "motion": "stretches Pt–O"}, {"frequency_cm-1": 598, "symmetry": "Eu (⊥ c)", "relative_intensity": 0, "raman_active": false, "kinetic_energy": "O 99%", "motion": "stretches Pt–O"}, {"frequency_cm-1": 628, "symmetry": "A1u", "relative_intensity": null, "raman_active": false, "kinetic_energy": "O 100%", "motion": "stretches Te–O"}, {"frequency_cm-1": 633, "symmetry": "A1g", "relative_intensity": null, "raman_active": true, "kinetic_energy": "O 100%", "motion": "stretches Te–O"}, {"frequency_cm-1": 644, "symmetry": "Eg", "relative_intensity": null, "raman_active": true, "kinetic_energy": "O 95%", "motion": "stretches Te–O"}, {"frequency_cm-1": 646, "symmetry": "Eu (⊥ c)", "relative_intensity": 3, "raman_active": false, "kinetic_energy": "O 95%", "motion": "stretches Te–O"}, {"frequency_cm-1": 648, "symmetry": "A2g", "relative_intensity": null, "raman_active": false, "kinetic_energy": "O 85%", "motion": "stretches Pt–O"}]}, "ground_state": {"method": "r²SCAN", "program": "dft", "energy_above_hull_meV_per_atom": 16, "magnetic_order": "antiferromagnetic"}, "notes_on_the_results": {"notes": ["The Born charges, as means over directions and each element's atoms, are 2.60 for Pd, 2.45 for Pt, 5.24 for Te and −1.71 for O. A line's dipole needn't follow from the mean Born charges, since their principal values run from 1.82 to 2.76 for Pt, from 3.67 to 6.02 for Te and from −2.53 to −0.72 for O.", "The remaining notes are on the crystal's structure and ground state.", "Without a U, the gap in r²SCAN of a compound with moments on an open d shell can be several times too narrow."]}, "run_times": {"this_property": ["r²SCAN finite-difference Γ-point phonons with their ground state (18 atoms, 144 k-points, spin-polarised): 4.6 min on 16 vCPUs (Intel Xeon).", "r²SCAN single point with Berry-phase polarisation, 10 runs (18 atoms, 196 k-points, spin-polarised): 9 to 76 s each on 16 vCPUs, summing to 7.6 min.", "HSE06 single point (18 atoms, 48 k-points, spin-polarised): 53 s on 16 vCPUs (Intel Xeon).", "HSE06 DFPT permittivity and Born charges with their ground state (18 atoms, 48 k-points, further k-points of its own for the field's response, spin-polarised): 8.6 min on 32 vCPUs (Intel Xeon).", "Together these used 8.1 vCPU-hours."]}}